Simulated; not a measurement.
{"formula": "Ti3Pd4In2", "space_group": "C2/m", "property": "relaxed structure and formation energy", "method": {"name": "r²SCAN", "program": "dft", "known_error": "On alloys and other crystals with few anions or none in our tests, it missed measured formation enthalpies by 0.05 eV per atom and volumes by 1.5% on average. Its competing phases and elements may have used any of our builds. Put on one zero, their energies agreed within 0.13 meV per atom in nine of ten, but about one magnetic run in fifty ended in another state."}, "notes": ["A learned potential took the relaxation's first steps, and DFT finished it. No distortion of lower symmetry was looked for, except any that an order of spins or orbitals brings, so the crystal may be unstable against one.", "The hull is built from a list of measured and predicted phases of these elements, in the same method. Most of those were relaxed by a learned potential and then loosely by DFT, which in a few left the potential's cell as it was.", "In our tests the cohesive energies of 22 transition metals missed by 0.4 eV per atom on average, and a compound carries its elements' errors in proportion.", "The states at the Fermi level are averaged over about 0.1 eV.", "A label such as Ti1 counts that element's sites, in the structure's order.", "The formation energy is relative to ω-Ti (lower in r²SCAN than its usual form), fcc Pd (ferromagnetic in r²SCAN, unlike the real metal; the moments lower that metal by about 10 meV per Pd atom) and tetragonal In.", "Our list of phases has no other structure of this formula, so none was compared.", "r²SCAN can give a metal moments that are too large, or that the real one lacks, and can choose the wrong order."], "caution": "Some of these results are doubtful; see the notes after them.", "structure": {"cell": {"a": 8.015, "b": 4.357, "c": 8.52, "beta": 93.93}, "sites": [["Ti", "2a", 0, 0, 0], ["Ti", "4i", 0.3265, 0, 0.43], ["Pd", "4i", 0.0048, 0, 0.6625], ["Pd", "4i", 0.3342, 0, 0.0955], ["In", "4i", 0.3372, 0, 0.7748]], "relaxed_in": "r²SCAN", "before_relaxation": {"source": "a calculated one from the Alexandria database", "space_group": "P-3m1", "cell": {"a": 4.508, "c": 8.593}, "sites": [["Ti", "1a", 0, 0, 0], ["Ti", "2d", "1/3", "2/3", 0.4281], ["Pd", "2c", 0, 0, 0.3406], ["Pd", "2d", "1/3", "2/3", 0.0916], ["In", "2d", "1/3", "2/3", 0.7724]]}}, "values": {"formation_energy_eV_per_atom": -0.565, "energy_above_hull_meV_per_atom": 13, "cohesive_energy_eV_per_atom": 4.48, "band_gap_eV": 0.0, "states_at_fermi_level_per_eV_per_atom": 0.57, "unenhanced_sommerfeld_coefficient_mJ_per_K2_per_mol_of_atoms": 1.34, "density_g_per_cm3": 8.94, "volume_Å3_per_atom": 16.49, "magnetic_order": "antiferromagnetic", "kind_of_order_is_decided_in_this_method": true, "net_moment_μB_per_formula_unit": 0.0, "dimensions_of_bonding": 3, "is_polar": false, "nearest_neighbours_Å": {"Ti–Pd": 2.71, "Pd–In": 2.73}, "neighbours": {"Ti1": "8 Pd (4 at 2.71, 2 at 2.75 and 2 at 2.88 Å) and 4 In at 3.13 Å", "Ti2": "6 Pd (4 at 2.71 to 2.85 and 2 at 3.21 Å), 3 Ti (2 at 2.81 and 1 at 2.95 Å) and 4 In (1 at 2.93, 2 at 3.03 and 1 at 3.31 Å)", "Pd1": "6 Ti at 2.71 to 3.21 Å, 3 In (2 at 2.76 and 1 at 2.77 Å) and 3 Pd (1 at 2.76 and 2 at 3.21 Å)", "Pd2": "4 Ti (2 at 2.71, 1 at 2.75 and 1 at 2.85 Å), 4 In (1 at 2.73, 1 at 2.79 and 2 at 2.84 Å) and 5 Pd (2 at 2.99 and 3 at 3.21 Å)", "In": "7 Pd at 2.73 to 2.84 Å and 6 Ti at 2.93 to 3.31 Å"}, "lowest_mixture_of_other_formulas": [{"formula": "Ti2Pd2In", "space_group": "P4_2/mnm", "share_of_atoms": 0.556, "formation_energy_eV_per_atom": -0.544, "structure_is_by_analogy": true}, {"formula": "Pd2TiIn", "space_group": "Fm-3m", "share_of_atoms": 0.444, "formation_energy_eV_per_atom": -0.619, "structure_is_from": "the Materials Project"}], "energy_above_that_mixture_meV_per_atom": 13}, "notes_on_the_results": {"notes": ["The crystal's relaxation began in space group P-3m1 with 9 atoms in the primitive cell, and didn't keep that symmetry.", "Against the structure on which the magnetic orders were first compared, the lowest one's relaxation strains the crystal by up to 5.1% and shifts atoms by up to 0.05 Å."]}, "run_times": {"relaxation_and_ground_state": ["The learned potential PET-MAD, first guess at the structure, which DFT may not use (9 atoms): 16 s on 4 vCPUs (AMD EPYC).", "r²SCAN single point, 4 runs (9 atoms): from 7 s (243 k-points, light settings) to 16 s (256 k-points, spin-polarised, light settings) on 4 vCPUs (AMD EPYC), summing to 44 s.", "r²SCAN single point, 10 runs (spin-polarised): from 10 s (9 atoms, 726 k-points) to 57 s (18 atoms, 432 k-points) on 16 vCPUs (AMD EPYC), summing to 4.0 min.", "r²SCAN relaxation, 4 runs (spin-polarised): from 16 s (18 atoms, 135 k-points, 2 steps) to 86 s (18 atoms, 144 k-points, 8 steps) on 16 vCPUs (AMD EPYC), summing to 3.0 min.", "r²SCAN single point (9 atoms, 243 k-points, spin-polarised, light settings): 89 s on 4 vCPUs (AMD EPYC).", "r²SCAN single point (18 atoms, 128 k-points, spin-polarised, light settings): 23 s on 16 vCPUs (AMD EPYC).", "r²SCAN single point (36 atoms, 64 k-points, spin-polarised, light settings): 10 min on 32 vCPUs (AMD EPYC).", "r²SCAN single point with band energies (18 atoms, 432 k-points, bands at 239 k-points, spin-polarised): 98 s on 16 vCPUs (AMD EPYC).", "Together these used 7.9 vCPU-hours."]}}